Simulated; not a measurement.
{"formula": "Cu3Ag", "space_group": "P-1", "property": "optical response and colour of a metal", "method": {"name": "r²SCAN", "program": "dft", "known_error": "In our tests on 21 metals, its reflectance near 633 nm missed the measured one by 4 percentage points in the median, but by 19 to 28 in copper, TiN and AuAl₂, and in an earlier test by 38 in VN."}, "notes": ["The spectrum is that of independent particles, without local fields or spin–orbit coupling. The free electrons' damping isn't calculated, but taken as 0.1 eV. The transitions between bands are smeared by 0.1 eV, and their lifetimes, which would smooth peaks and dips, are left out.", "A reflectance is a flat surface's at normal incidence, and the colour is that of its mirror reflection in daylight. They and ε are means over polarisations. The film is free-standing and has that mean ε, and the sunlight is AM1.5G. The sphere is far smaller than the wavelength, and a value for a range is a mean over photon energy.", "r²SCAN puts the filled d bands of Cu and Ag too high, so any transitions from them begin too low, in a true metal by some tenths of an eV.", "The lowest plasmon is taken as the first energy at which ε₁ rises through zero with an ε₂ under 2, or under 5 if that zero is sharp."], "caution": "The crystal's structure or ground state is in some doubt; see the notes after the results.", "values": {"unscreened_plasma_energy_of_free_electrons_eV": 8.64, "least_unscreened_plasma_energy_over_polarisations_eV": 8.41, "polarisation_of_plasmon_and_onset": "none, as they are those of the mean ε", "lowest_plasmon_eV": null, "interband_onset_eV": null, "reflectance_percent": {"450 nm": 56, "550 nm": 67, "633 nm": 76, "650 nm": 79}, "permittivity_at_633_nm": {"ε1": -11, "ε2": 6.3}, "interband_ε2": {"0.5 eV": 20, "0.75 eV": 5.0, "1 eV": 2.0, "1.25 eV": 1.0, "1.5 eV": 0.62, "2 eV": 5.7, "3 eV": 6.0, "5 eV": 5.1}, "plasmonic_quality_−ε1/ε2_at_633_nm": 1.7, "colour_CIELAB": {"L*": 86, "a*": 2, "b*": 10, "C*": 10}, "sunlight_absorbed_by_an_opaque_piece_percent": 18, "daylight_through_a_10_nm_film_percent": 44, "width_of_hyperbolic_range_eV": 0.0, "absorption_of_a_small_sphere_in_water_um2_per_um3": {"400 to 700 nm": 31, "700 to 1350 nm": 0.82}, "mean_interband_ε2_from_800_to_2500_nm": 3.9}, "structure": {"cell": {"a": 4.501, "b": 4.593, "c": 5.367, "alpha": 72.51, "beta": 89.7, "gamma": 78.92}, "sites": [["Cu", "2i", 0.1169, 0.2535, 0.2052], ["Cu", "2i", 0.1323, 0.261, 0.6676], ["Cu", "2i", 0.3705, 0.7617, 0.5582], ["Ag", "2i", 0.3582, 0.7543, 0.067]], "relaxed_in": "r²SCAN", "starting_structure": "a calculated one from the Open Quantum Materials Database"}, "ground_state": {"method": "r²SCAN", "program": "dft", "energy_above_hull_meV_per_atom": 93, "magnetic_order": "none"}, "notes_on_the_results": {"notes": ["The free electrons' plasma energy is 8.64 eV (8.8 at 45° from a, 8.7 at 31° from b and 8.4 at 16° from c). The mean ε₁ first rises through zero at 8.80 eV, but with an ε₂ of 2.1 that is too damped to count as a plasmon. With such a loss a zero counts only if its width is under a fifth of its energy, and this one's width is more than that energy. The mean ε has no plasmon up to 23 eV.", "Up to 8 eV, the mean ε₂ of the transitions between bands has a local peak of 6.8 at 4.4 eV. It is already over 1 at 0.3 eV, the lowest energy that is looked at, so no onset is given. But it falls under 1 higher up. Counting only energies below 5 eV, it stays there longest from 1.26 eV, and that stretch ends at 1.68 eV.", "The absorption of a small sphere of it in water has no strong, clear peak between 0.5 and 5 eV, but rises to 98 μm² per μm³ by 5 eV. The sphere's plasmon needs ε₁ near −3.5 and a small ε₂.", "The remaining notes are on the crystal's structure and ground state.", "Another structure of this formula, one from OQMD in space group P4/nmm, lies 35 meV per atom below the crystal."]}, "run_times": {"this_property": ["r²SCAN single point with independent-particle optics (8 atoms, 630 k-points, 315-point k-mesh for the optics, 113 bands, k·p interpolation between the k-points): 1.8 min on 16 vCPUs (AMD EPYC)."]}}